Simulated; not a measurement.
{"formula": "Cr3FeIr12", "space_group": "P4/mmm", "property": "Bader charges", "method": {"name": "r²SCAN, with Bader's analysis of the density", "program": "our DFT code", "known_error": "In our tests on over 100 crystals, our DFT code's and VASP's mean charges of an element differed by 0.01 e in the median, and by about 0.3 e at most, in perchlorates, where our DFT code's match a calculation with all the electrons."}, "notes": ["Sites are numbered by element in the order of the structure's list, and are given only where an element's atoms differ by 0.05 e or more.", "A Bader charge is not an oxidation state: in a salt it's usually smaller, and in an alloy it also counts how the atoms share the space.", "Our own script averages the atoms' charges, and gives any maximum of the density on a bond between two like atoms of a non-metal or metalloid to those atoms.", "Electrons between the atoms, as in an electride, count as an atom's unless the density has a maximum there.", "The values leave out spin–orbit coupling.", "The remaining notes are on the crystal's structure and ground state.", "r²SCAN puts the magnetic metals Cr, Fe and Co too low in energy beside many of their compounds, so one that has been made can seem unstable, most of all where that element is among its competing phases.", "r²SCAN can give a metal moments that are too large, or that the real one lacks, and can choose the wrong order."], "values": {"mean_charges_e": {"Cr": 1.15, "Fe": 0.9, "Ir": -0.36}, "charges_of_unlike_sites_e": {"Ir1": -0.38, "Ir2": -0.33, "Ir3": -0.36, "Ir4": -0.38, "Ir5": -0.35}, "mean_basin_volumes_Å3": {"Cr": 8.7, "Fe": 9.1, "Ir": 15.4}}, "structure": {"cell": {"a": 3.807, "c": 15.231}, "sites": [["Cr", "1a", 0, 0, 0], ["Cr", "2g", 0, 0, 0.2495], ["Fe", "1b", 0, 0, 0.5], ["Ir", "1c", 0.5, 0.5, 0], ["Ir", "1d", 0.5, 0.5, 0.5], ["Ir", "2h", 0.5, 0.5, 0.2499], ["Ir", "4i", 0, 0.5, 0.1251], ["Ir", "4i", 0, 0.5, 0.374]], "relaxed_in": "r²SCAN", "starting_structure": "a calculated one from the Alexandria database"}, "ground_state": {"method": "r²SCAN", "program": "our DFT code", "energy_above_hull_meV_per_atom": 13, "magnetic_order": "ferrimagnetic"}, "run_times": {"this_property": ["Our DFT code, r²SCAN single point with Bader charges (16 atoms, 972 k-points, spin-polarised): 2.0 min on 16 vCPUs (Intel Xeon)."]}}